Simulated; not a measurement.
{"formula": "BaCu2Ga", "space_group": "R-3m", "property": "surface energy and work function", "of": {"face": "(1 0 -1 4)", "termination": "Cu, with BaGa at 0.72 Å beneath it as cut"}, "method": {"name": "r²SCAN on a slab", "program": "dft", "known_error": "In our r²SCAN tests, work functions were 0.2 eV too low on average and up to 0.7 (37 faces of 16 crystals), and five elements' mean surface energies within 21% of measurement; compounds' are untested."}, "notes": ["The surface stress is rough: in our test on one face of a metal, it went from 0.8 to 1.9 N/m with the mesh and the thickness.", "The cut breaks 12.4 Ba–Cu (3.15 to 3.53 Å), 12.4 Ba–Ga (3.76 Å), 6.2 Cu–Cu (2.55 Å) and 6.2 Cu–Ga (2.49 Å) bonds per nm², for the two new faces together.", "The slab is bare and stoichiometric. A learned potential (PET-OMat) chose its cut and starting positions, from which r²SCAN relaxed it. A reconstruction may have been missed, and no other thickness was tried."], "values": {"surface_energy_J_per_m2": 0.79, "work_function_eV": 2.68, "tensile_surface_stress_averaged_over_directions_N_per_m": 0.5, "outer_atoms_move_out_from_slab_middle_A": {"Cu": -0.39}}, "structure": {"cell": {"a": 4.276, "c": 17.022}, "sites": [["Ba", "3a", 0, 0, 0], ["Cu", "6c", 0, 0, 0.1852], ["Ga", "3b", 0, 0, 0.5]], "relaxed_in": "r²SCAN", "starting_structure": "a calculated one from the Materials Project", "slab": {"atoms": 24, "thickness_A": 16.8, "surface_cell": {"a": 4.28, "b": 7.52, "gamma": 90.0}}}, "ground_state": {"method": "r²SCAN", "program": "dft", "energy_above_hull_meV_per_atom": 5, "magnetic_order": "none"}, "run_times": {"this_property": ["The learned potential PET-OMat, first guess at the structure, which DFT may not use (4 atoms): 8 s on 4 vCPUs (AMD EPYC).", "The learned potential PET-OMat, screening and relaxations of candidate slabs, 3 runs (at most 112 atoms): from 31 s (1 face) to 3.1 min (13 faces) on 16 vCPUs, summing to 4.2 min.", "r²SCAN relaxation in a fixed cell, 5 runs (cell with vacuum): from 15 s (12 atoms, 81 k-points, 4 steps) to 72 s (32 atoms, 30 k-points, 6 steps) on 16 vCPUs (AMD EPYC), summing to 3.7 min.", "r²SCAN single point, 4 runs: from 38 s (12 atoms, 169 k-points, cell with vacuum) to 2.8 min (4 atoms, 3,042 k-points) on 4 vCPUs (AMD EPYC), summing to 6.4 min.", "r²SCAN single point, 6 runs: from 32 s (8 atoms, 1,134 k-points) to 68 s (32 atoms, 63 k-points, cell with vacuum) on 16 vCPUs (AMD EPYC), summing to 5.0 min.", "Together these used 3.9 vCPU-hours.", "These runs were for 5 cuts of its faces together."]}}